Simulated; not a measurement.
{"material": "Pnma PtSi(100) on I4/mcm Co₂B(110)", "family": "joints between two conductors", "design": {"substrate": "Co2B", "film": "PtSi", "fit": 1}, "method": "One abrupt interface between two stoichiometric slabs in vacuum, at 0 K, with the film strained to the substrate. Indices are on the axes of each space group's standard setting. Each crystal was relaxed beforehand in r²SCAN+rVV10 in VASP. The learned potential PET-MAD ranked its faces and endings, and with D3 chose the arrangement, and but for magnetic metals and some other magnets set the film's thinning and inner displacements and each slab's far face, which DFT holds as they are. r²SCAN+rVV10 in our DFT code (PAW, 480 eV, dipole correction) relaxed up to 6 Å on each side of the interface, and the same atoms of each slab alone, for up to three pairs of endings. The values are those of the pair with the highest work of separation less the cost of its two cuts, which is the potential's less what the bare slabs gain in DFT.", "check_against_measurements": {"summary": "The works were compared with published values for 30 pairs. The 6 pairs of solid elements, whose values rest on estimated surface energies, were 0.27 J/m² off (root mean square), but the 24 of a metal on a carbide, nitride or boride, mostly measured as liquid drops and then raised by 28% (the median by which the solid metals' calculated surface energies exceed their liquids' measured surface tensions), were 1.3 J/m² too high on average, and their differences hardly beat predicting none (1.15 against 1.26 J/m²). The work functions of 41 faces, nearly all of elements, were 0.31 eV off, and 0.11 eV too low on average. Works between other compounds, and the distance, are unchecked. About a fifth of the library was added after this comparison: most of its magnets, ordered alloys and semimetals, every crystal of over 24 atoms, and those with Pr, Nd or a noble gas.", "properties": {"work of separation": {"bar": "missed, with an error in a change of 1.18 J/m², against a bar of 0.45 and 1.44 for predicting no change", "least_change_taken_as_resolved": "1.45 J/m²"}, "contact potential": {"bar": "missed, with an error in a change of 0.41 eV, against a bar of 0.30 and 0.82 for predicting no change", "least_change_taken_as_resolved": "0.45 eV"}}}, "warnings": ["Nothing tests how far the two crystals would react in time, or whether this interface could be grown. Other faces, endings or oxygen contents can give very different values."], "caution": "Some of these results are doubtful; see the notes after them.", "substrate": {"formula": "Co2B", "space_group": "I4/mcm", "lattice_lengths_A": [4.914, 4.914, 4.244], "face": "(110)", "cells_in_the_ending": 1, "outer_planes_before_relaxing": "Co₂, Co at 1.2 Å, B₂ at 1.7 Å, Co at 2.3 Å", "on_the_relaxed_bare_face": "each element's outermost atom lies at a depth of 0.0 Å for Co and 1.7 Å for B", "bare_work_function_eV": 4.81}, "film": {"formula": "PtSi", "space_group": "Pnma", "lattice_lengths_A": [5.611, 3.606, 5.932], "face": "(100)", "cells_in_the_ending": 1, "outer_planes_before_relaxing": "Si, Pt₂ at 1.0 Å, Si at 2.0 Å, Si at 2.8 Å", "on_the_relaxed_bare_face": "each element's outermost atom lies at a depth of 0.0 Å for Si and 0.9 Å for Pt", "note": "The lattice lengths are the unstrained crystal's, and the bare levels the strained film's.", "bare_work_function_eV": 4.76}, "fit": "2 cells of PtSi(100) on 3 of Co₂B(110), with [01-1] along [1-10], in 44.2 Å² and 112 atoms; the film is strained by +4.5% and −1.0% in the plane and −1.9% along its normal", "values": {"work_of_separation_J_per_m2": 4.74, "shortest_distance_across_A": 2.2, "contact_potential_eV": -0.05}, "standard_errors": {}, "definitions": {"work_of_separation_J_per_m2": "The energy to part the interface into two relaxed slabs, with the film still strained.", "shortest_distance_across_A": "The shortest distance between an atom of the substrate and one of the film.", "contact_potential_eV": "The film's work function less the substrate's, on the bare faces that join."}, "search": ["the learned potential PET-MAD, with D3's dispersion, relaxed 32 placings of 2 pairs of endings, and has a work of separation of 4.63 J/m² for this one", "Co₂B ends, before relaxing and in one cell of its face, in Co₂, Co at 1.2 Å, B₂ at 1.7 Å, Co at 2.3 Å", "PtSi ends, before relaxing and in one cell of its face, in Si, Pt₂ at 1.0 Å, Si at 2.0 Å, Si at 2.8 Å", "the potential has no spin, and was given Ni in place of Co", "in the search, ferromagnetic Co₂B kept its bulk's structure throughout"], "other_endings": [], "bonding": "shortest distance across 2.20 Å (Si–Co, the film's atom first); contacts within 1.17 times their covalent radii and 0.7 Å of both atoms' shortest: Si–Co 31.6 per nm² at 2.20–2.69 Å, Pt–Co 29.4 per nm² at 2.53–3.03 Å", "structure": {"cell_A": [[-5.931, 3.622, 0.0], [-0.352, -7.243, 0.0], [0.0, 0.0, 40.32]], "symbols": "Co B B Co Co Co Co B B Co Co Co Co B B Co Co Co Co B B Co Co Co Co B B Co Co Co Co B B Co Co Co Co B B Co Co Co Co B B Co Co Co Co B B Co Co Co Co B B Co Co Co Co B B Co Co Co Co B B Co Co Co Si Pt Pt Si Si Pt Pt Si Si Pt Pt Si Si Pt Pt Si Si Pt Pt Si Si Pt Pt Si Si Pt Pt Si Si Pt Pt Si Si Pt Pt Si Si Pt Pt Si", "substrate_atoms": 72, "positions_from_the_learned_potential_A": [[-2.59, -0.91, 6.77], [-0.55, -0.91, 7.34], [-1.66, -2.72, 7.34], [-5.55, 0.91, 7.9], [-3.59, -0.3, 9.08], [-1.59, -1.52, 9.08], [-5.55, 0.91, 10.25], [-1.66, -2.72, 10.81], [-0.55, -0.91, 10.81], [-2.59, -0.91, 11.38], [-0.62, -2.11, 12.55], [-4.55, 0.3, 12.55], [-2.59, -0.91, 13.72], [-0.55, -0.91, 14.29], [-1.66, -2.72, 14.29], [-5.55, 0.91, 14.85], [-3.59, -0.3, 16.02], [-1.59, -1.52, 16.02], [-5.55, 0.91, 17.2], [-1.66, -2.72, 17.76], [-0.55, -0.91, 17.76], [-2.59, -0.91, 18.33], [-0.62, -2.11, 19.5], [-4.55, 0.3, 19.5], [-4.45, 2.72, 6.77], [-2.76, -4.53, 7.34], [-3.52, 0.91, 7.34], [-1.83, -6.34, 7.9], [-5.45, 3.33, 9.08], [-3.45, 2.11, 9.08], [-1.48, 0.91, 10.25], [-3.52, 0.91, 10.81], [-2.76, -4.53, 10.81], [-4.8, -4.53, 11.38], [-2.48, 1.52, 12.55], [-0.48, 0.3, 12.55], [-4.45, 2.72, 13.72], [-2.76, -4.53, 14.29], [-3.52, 0.91, 14.29], [-1.83, -6.34, 14.85], [-5.45, 3.33, 16.02], [-3.45, 2.11, 16.02], [-1.48, 0.91, 17.2], [-3.52, 0.91, 17.76], [-2.76, -4.53, 17.76], [-4.8, -4.53, 18.33], [-2.48, 1.52, 19.5], [-0.48, 0.3, 19.5], [-0.73, -4.53, 6.77], [-4.62, -0.91, 7.34], [-5.73, -2.72, 7.34], [-3.69, -2.72, 7.9], [-1.73, -3.92, 9.08], [-5.66, -1.52, 9.08], [-3.69, -2.72, 10.25], [-5.73, -2.72, 10.81], [-4.62, -0.91, 10.81], [-0.73, -4.53, 11.38], [-4.69, -2.11, 12.55], [-2.7, -3.33, 12.55], [-0.73, -4.53, 13.72], [-4.62, -0.91, 14.29], [-5.73, -2.72, 14.29], [-3.69, -2.72, 14.85], [-1.73, -3.92, 16.02], [-5.66, -1.52, 16.02], [-3.69, -2.72, 17.2], [-5.73, -2.72, 17.76], [-4.62, -0.91, 17.76], [-0.73, -4.53, 18.33], [-4.69, -2.11, 19.5], [-2.7, -3.33, 19.5], [-4.53, -0.75, 33.55], [-3.6, 1.31, 32.71], [-0.32, -0.9, 32.63], [-5.66, -2.53, 31.79], [-5.58, 0.99, 31.03], [-3.4, 0.62, 29.92], [-0.75, -0.63, 29.84], [-4.78, -4.53, 28.97], [-4.58, -0.83, 28.16], [-3.65, 1.27, 27.19], [-0.46, -1.17, 27.14], [-5.8, -2.68, 26.16], [-5.67, 0.95, 25.4], [-3.47, 0.66, 24.49], [-0.7, -0.49, 24.44], [-4.77, -4.46, 23.42], [-4.68, -0.91, 22.59], [-3.6, 1.12, 21.83], [-0.52, -1.19, 21.82], [-4.82, -4.3, 20.48], [-1.74, -6.18, 33.55], [-0.81, -4.12, 32.71], [-3.46, -2.71, 32.63], [-2.52, -0.72, 31.79], [-2.79, -4.44, 31.03], [-0.61, -4.82, 29.92], [-3.89, -2.44, 29.84], [-1.64, -2.72, 28.97], [-1.79, -6.26, 28.16], [-0.86, -4.16, 27.19], [-3.6, -2.98, 27.14], [-2.66, -0.87, 26.16], [-2.84, -4.5, 25.41], [-0.65, -4.79, 24.37], [-3.86, -2.38, 24.47], [-1.57, -2.74, 23.39], [-1.64, -6.24, 22.45], [-0.78, -4.27, 21.4], [-3.44, -2.82, 21.84], [-2.63, -0.86, 20.54]], "relaxed_positions_A": [[-2.59, -0.91, 6.77], [-0.55, -0.91, 7.34], [-1.66, -2.72, 7.34], [-5.55, 0.91, 7.9], [-3.59, -0.3, 9.08], [-1.59, -1.52, 9.08], [-5.55, 0.91, 10.25], [-1.66, -2.72, 10.81], [-0.55, -0.91, 10.81], [-2.59, -0.91, 11.38], [-0.62, -2.11, 12.55], [-4.55, 0.3, 12.55], [-2.59, -0.91, 13.72], [-0.55, -0.91, 14.29], [-1.66, -2.72, 14.29], [-5.56, 0.91, 14.86], [-3.6, -0.28, 16.03], [-1.6, -1.5, 16.02], [-5.57, 0.9, 17.19], [-1.68, -2.7, 17.74], [-0.56, -0.87, 17.74], [-2.61, -0.86, 18.32], [-0.63, -2.07, 19.39], [-4.55, 0.36, 19.47], [-4.45, 2.72, 6.77], [-2.76, -4.53, 7.34], [-3.52, 0.91, 7.34], [-1.83, -6.34, 7.9], [-5.45, 3.33, 9.08], [-3.45, 2.11, 9.08], [-1.48, 0.91, 10.25], [-3.52, 0.91, 10.81], [-2.76, -4.53, 10.81], [-4.8, -4.53, 11.38], [-2.48, 1.52, 12.55], [-0.48, 0.3, 12.55], [-4.45, 2.72, 13.72], [-2.76, -4.53, 14.29], [-3.52, 0.91, 14.29], [-1.84, -6.33, 14.87], [-5.46, 3.35, 16.03], [-3.45, 2.12, 16.02], [-1.47, 0.95, 17.22], [-3.52, 0.95, 17.75], [-2.78, -4.5, 17.75], [-4.82, -4.48, 18.28], [-2.49, 1.57, 19.55], [-0.49, 0.33, 19.61], [-0.73, -4.53, 6.77], [-4.62, -0.91, 7.34], [-5.73, -2.72, 7.34], [-3.69, -2.72, 7.9], [-1.73, -3.92, 9.08], [-5.66, -1.52, 9.08], [-3.69, -2.72, 10.25], [-5.73, -2.72, 10.81], [-4.62, -0.91, 10.81], [-0.73, -4.53, 11.38], [-4.69, -2.11, 12.55], [-2.7, -3.33, 12.55], [-0.73, -4.53, 13.72], [-4.62, -0.91, 14.29], [-5.73, -2.72, 14.29], [-3.7, -2.71, 14.85], [-1.73, -3.91, 16.03], [-5.66, -1.5, 16.04], [-3.71, -2.68, 17.16], [-5.72, -2.67, 17.8], [-4.64, -0.91, 17.8], [-0.73, -4.51, 18.53], [-4.7, -2.07, 19.58], [-2.71, -3.29, 19.41], [-4.51, -0.78, 33.55], [-3.57, 1.27, 32.72], [-0.3, -0.94, 32.63], [-5.64, -2.57, 31.79], [-5.55, 0.95, 31.03], [-3.38, 0.58, 29.92], [-0.73, -0.67, 29.84], [-4.75, -4.57, 28.98], [-4.55, -0.87, 28.16], [-3.62, 1.23, 27.19], [-0.43, -1.21, 27.14], [-5.77, -2.72, 26.17], [-5.62, 0.9, 25.4], [-3.41, 0.65, 24.53], [-0.67, -0.53, 24.44], [-4.75, -4.51, 23.42], [-4.7, -1.04, 22.49], [-3.62, 1.03, 21.88], [-0.51, -1.32, 21.81], [-4.81, -4.4, 20.47], [-1.72, -6.22, 33.55], [-0.78, -4.16, 32.72], [-3.44, -2.75, 32.63], [-2.5, -0.76, 31.79], [-2.77, -4.48, 31.03], [-0.59, -4.85, 29.92], [-3.87, -2.48, 29.84], [-1.61, -2.76, 28.98], [-1.76, -6.3, 28.16], [-0.84, -4.2, 27.19], [-3.57, -3.02, 27.14], [-2.63, -0.91, 26.17], [-2.78, -4.52, 25.4], [-0.61, -4.81, 24.33], [-3.86, -2.38, 24.46], [-1.58, -2.78, 23.42], [-1.64, -6.35, 22.4], [-0.77, -4.46, 21.24], [-3.39, -2.94, 21.82], [-2.61, -0.91, 20.55]], "largest_force_eV_per_A": 0.053}, "notes_on_the_results": {"warnings": ["The joined cell has rearranged, moving an atom of Si in PtSi by 1.9 Å, and another search could end elsewhere.", "Alone, the slab of PtSi has rearranged, moving an atom of Si by 1.6 Å, much as in the joined cell. Its bare levels are that slab's, and the work is measured against it."]}, "run_times": ["structure search with the learned potential PET-MAD and D3 (112 atoms): 171 s on 16 vCPUs (AMD EPYC).", "r²SCAN+rVV10 relaxation of a slab in our DFT code, 3 runs (40 to 112 atoms): 81 to 2,894 s each on 16 vCPUs (AMD EPYC).", "r²SCAN+rVV10 single point of a slab in our DFT code (112 atoms): 1,142 s on 60 vCPUs (Intel Xeon).", "r²SCAN+rVV10 single point of a slab in our DFT code, 2 runs (40 to 72 atoms): 78 to 475 s each on 16 vCPUs (AMD EPYC, Intel Xeon)."]}